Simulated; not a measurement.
{"formula": "Hf4MnCuP2", "space_group": "Pm", "property": "magnetocrystalline anisotropy and orbital moments", "method": {"name": "r²SCAN with spin–orbit coupling, in the projected form, by second variation, summed by tetrahedra", "program": "dft", "known_error": "On 20 ferromagnetic metals in our tests, given their measured structures and orders, it had the measured easy direction for 16 and the anisotropy constant within a factor of two for 10, but another order can reverse its sign. r²SCAN has no unique form for spins that can tilt. On 60 random magnets with small cells, in the DFT code but with smearing, older PAW data and coarser k-meshes, the spin–orbit part in its multicollinear form, which we trust less, differed from the projected form's by a median of 21%, and had the other sign for 6. In the projected form, second variation came within 10% of self-consistent runs for 56 of the 58 of those that had both."}, "notes": ["The anisotropy field is 2K/M, the magnetic hardness is √(K/μ₀M²), and the bound on the energy product is for a coercivity as large as that field.", "With so heavy an element, second variation can be a third off a self-consistent result.", "The anisotropy is for 0 K, and includes the dipolar energy. We haven't tested the orbital moments against measurements.", "An element's sites are numbered as they come in the structure.", "The remaining notes are on the crystal's structure and ground state.", "r²SCAN can give a metal moments that are too large, or that the real one lacks, and can choose the wrong order."], "values": {"anisotropy_constant_MJ_per_m3": 0.68, "anisotropy_energy_meV_per_magnetic_atom": 0.56, "easy_axis": "[1 0 −3]", "hard_axis": "b", "direction_is_clear_of_the_k_point_error": true, "anisotropy_field_T": 8.2, "magnetic_hardness_parameter": 4.44, "bound_on_the_energy_product_kJ_per_m3": 9, "spin_magnetisation_T": 0.21, "orbital_moments_μB": {"spins along [1 0 −3]": {"Hf1": -0.003, "Hf2": -0.023, "Hf3": -0.026, "Hf4": -0.012, "Mn": 0.006}, "spins along [1 0 0.36]": {"Hf1": 0.002, "Hf2": -0.024, "Hf3": -0.017, "Hf4": -0.022, "Mn": 0.0}}}, "structure": {"cell": {"a": 5.237, "b": 3.597, "c": 7.509, "beta": 109.38}, "sites": [["Hf", "1a", 0, 0, 0], ["Hf", "1a", 0.4908, 0, 0.4917], ["Hf", "1b", 0.064, 0.5, 0.6446], ["Hf", "1b", 0.5579, 0.5, 0.1417], ["Mn", "1a", 0.914, 0, 0.3584], ["Cu", "1b", 0.6402, 0.5, 0.7822], ["P", "1a", 0.4183, 0, 0.8595], ["P", "1b", 0.1431, 0.5, 0.2784]], "relaxed_in": "r²SCAN", "starting_structure": "a calculated one from the Open Quantum Materials Database"}, "ground_state": {"method": "r²SCAN", "program": "dft", "energy_above_hull_meV_per_atom": 61, "magnetic_order": "ferromagnetic"}, "notes_on_the_results": {"notes": ["Spin–orbit coupling is added to the collinear state by second variation. In r²SCAN the spin moments within atomic spheres are Hf2 −0.09, Hf3 −0.10, Hf4 −0.10, Mn 2.67 μB.", "The easiest direction is [1 0 −3]. Spins along [1 0 0.36] cost 0.56 meV per magnetic atom more, and along b, the hardest, 0.63. The barrier between the first two is K = 0.68 MJ/m³, to within about 0.05 from the k-points and how they are summed.", "In meV per magnetic atom, the energy along [1 0 0.36] less that along [1 0 −3] is made of +0.54 from spin–orbit coupling in second variation with smearing, +0.02 from removing the smearing and +0.00 from the dipolar fields between the atoms (without a sample's shape). Half the change in each element's spin–orbit energy is Hf +0.51, Mn +0.03, Cu +0.00, P +0.01. That splits what two elements cause together equally between them, and would add up to the first part if second order were exact.", "Orbital moments are means over a site's atoms, projected on orthogonalised (Löwdin) atomic orbitals, in second variation, and positive where parallel to the atom's spin.", "The dipolar part is summed over the spin density of the run without spin–orbit coupling. It leaves out each atom's field on itself, taking an atom to be all the points that lie nearest to it.", "In its projected form, r²SCAN sees the spin density only along the direction that is being tested, so a tilt of the spins away from that direction has no exchange field.", "The finest k-mesh has 8,640 points. The directions' energies are summed on it by tetrahedra, which have no smearing but converge more slowly with the k-mesh. The density, the spin and orbital moments and the elements' shares have a Gaussian smearing of 0.1 eV. The PAW data and the cutoff, of 528 eV, are the defaults of the DFT code."]}, "run_times": {"this_property": ["r²SCAN single point (8 atoms, 320 k-points, spin-polarised): 2.0 min on 8 vCPUs (Intel Xeon).", "NumPy and SciPy, dipolar sum over the spin density: 5 s on 8 vCPUs (Intel Xeon).", "r²SCAN single point with force-theorem magnetic anisotropy, continued from the converged state, 2 runs (8 atoms, 320 k-points, spin-polarised): 16 min (2,560-point k-mesh for the non-self-consistent bands) and 36 min (8,640-point k-mesh for the non-self-consistent bands) on 8 vCPUs (Intel Xeon).", "Together these used 7.2 vCPU-hours."]}}